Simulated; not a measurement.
{"material": "amorphous In₆₅Ge₂₂Hf₁₃ oxide", "nominal_atomic_percent": {"Ge": 8.22, "Hf": 4.86, "In": 24.3, "O": 62.62}, "how_its_cells_were_made": "The learned potential PET-MAD-S 1.6 cooled 6 melts of about 99 atoms (starting temperature 3400 to 3900 K) at 75 to 86 K/ps, with its pressure corrected to DFT's, to 45% of their starting temperature, and then to 300 K in a few ps. VASP, in r²SCAN+rVV10 without spin, then relaxed each glass's atoms and volume at 0 K. Springs kept the hot anions from pairing. So fast a quench leaves more disorder than a real glass has, and the composition may really crystallise or unmix.", "cell": "Number 6 of 6. One cell's values scatter about the glass's.", "atoms_in_the_cell": {"Ge": 8, "Hf": 5, "In": 24, "O": 62}, "structure": {"method": "A learned potential's quench, last relaxed in r²SCAN+rVV10 by our DFT code.", "cubic_cell_side_angstrom": 10.918, "positions_angstrom": {"Ge": [[7.4, 9.66, 9.44], [5.17, 5.19, 7.49], [9.27, 1.78, 1.54], [0.08, 8.29, 8.17], [2.85, 3.26, 4.4], [10.73, 0.16, 6.0], [4.54, 2.53, 9.4], [6.43, 0.32, 0.82]], "Hf": [[6.46, 8.44, 3.29], [7.22, 5.39, 1.84], [2.36, 9.17, 5.58], [0.74, 0.05, 3.08], [0.13, 4.77, 8.39]], "In": [[10.56, 3.43, 4.76], [3.9, 9.97, 2.31], [7.97, 1.92, 6.45], [1.18, 8.19, 0.59], [4.69, 0.76, 4.96], [5.84, 3.97, 4.45], [2.96, 7.22, 8.54], [1.23, 2.15, 10.88], [2.19, 5.95, 5.92], [10.83, 4.9, 2.08], [7.53, 3.38, 9.69], [9.93, 0.75, 9.07], [8.41, 9.13, 6.15], [1.86, 1.7, 7.57], [8.93, 6.45, 10.19], [8.32, 5.77, 5.31], [5.66, 6.99, 10.43], [5.32, 8.63, 6.98], [2.54, 5.12, 0.1], [2.95, 10.29, 9.61], [4.67, 2.88, 1.51], [10.55, 7.71, 3.98], [9.12, 9.27, 1.41], [3.21, 6.38, 2.95]], "O": [[4.2, 8.91, 8.78], [6.93, 5.92, 3.8], [3.77, 1.21, 8.57], [9.43, 7.39, 5.83], [7.04, 9.77, 1.6], [6.16, 2.13, 5.46], [10.13, 5.57, 3.93], [7.42, 7.97, 9.94], [5.85, 2.36, 10.55], [1.35, 8.67, 9.39], [1.52, 6.42, 1.64], [9.74, 0.24, 2.22], [4.07, 10.15, 6.15], [7.57, 1.63, 1.17], [9.96, 1.99, 10.85], [10.55, 1.55, 7.18], [0.24, 1.33, 4.63], [3.68, 6.74, 10.47], [1.45, 5.9, 9.3], [8.89, 0.17, 5.67], [6.07, 10.58, 10.13], [4.8, 0.74, 1.35], [8.57, 8.32, 3.23], [1.78, 7.31, 4.36], [7.09, 9.67, 7.73], [10.05, 9.7, 7.67], [10.04, 6.86, 8.44], [1.26, 7.81, 6.95], [6.84, 5.16, 10.68], [0.59, 4.67, 6.43], [5.65, 6.68, 8.25], [9.06, 5.56, 1.21], [1.4, 3.83, 3.67], [9.18, 4.55, 9.19], [4.09, 2.35, 3.54], [10.08, 7.95, 0.16], [1.11, 3.14, 8.85], [3.34, 3.07, 10.6], [6.65, 8.31, 5.35], [2.84, 9.49, 0.62], [2.57, 10.35, 3.87], [1.59, 1.16, 1.75], [0.81, 4.08, 0.48], [8.06, 1.76, 8.5], [3.86, 4.8, 1.75], [6.32, 5.01, 6.2], [2.95, 2.3, 5.86], [3.6, 7.59, 6.3], [8.72, 3.7, 5.64], [3.7, 4.85, 4.64], [9.67, 3.07, 2.63], [5.51, 3.68, 8.41], [6.37, 7.15, 1.53], [1.2, 0.56, 9.5], [4.4, 8.01, 3.09], [3.42, 5.18, 7.53], [0.33, 9.06, 2.35], [8.82, 10.32, 10.22], [5.57, 10.29, 3.65], [1.52, 10.71, 6.69], [0.18, 9.63, 4.91], [6.36, 3.66, 2.47]]}}, "density": {"method": "The volume that VASP's r²SCAN+rVV10 gave after the learned potential's quench.", "known_error": "It was 4% from the measured density (root mean square) in 45 oxide glasses and dense films.", "g_per_cm3": 6.66}, "thermal_conductivity": {"method": "Calculated by the harmonic theory of Allen and Feldman, in r²SCAN+rVV10 without spin, by our plane-wave PAW DFT code. That relaxed the cell's atoms again at its volume, to 0.003 eV/Å, and found its force constants by perturbation theory, at 500 eV and Γ. They were interpolated to 4×4×4 wavevectors, with the long-ranged forces of the Born charges. A mode's diffusivity sums its couplings to the others by the heat flux, and we gave that sum's delta function a Gaussian's standard deviation of 1 meV, which is four spacings of the lower half of the modes. The modes have Bose–Einstein statistics, and the structure is frozen at every temperature. Anharmonicity, the long free paths of sound waves, any electrons' heat and a film's interfaces are left out.", "known_error": "It usually reads low, and it failed its check on films. For about 55 bulk oxide glasses at room temperature, it gave a median 0.8 of the measured value, and 0.65 to 1.1 for eight in ten. About a quarter of those were measured as diffusivities, which we multiplied by our own heat capacities. For 19 oxide and nitride films the median was 0.8 too, but that range was 0.5 to 1.6, and it predicted the changes between one laboratory's films no better than assuming none. In–Zn and In–Ga–Zn oxides read 0.45 to 0.75, and no oxide of Hf or Zr could be checked. Other temperatures are nearly unchecked, and the cold values can be much lower still, as Si₃N₄'s was at 100 K.", "at_300_k_w_per_m_k": 0.733, "along_x_y_and_z_at_300_k_w_per_m_k": [0.741, 0.739, 0.72], "by_temperature_w_per_m_k": {"100 K": 0.427, "150 K": 0.552, "200 K": 0.636, "250 K": 0.693, "300 K": 0.733, "400 K": 0.782, "500 K": 0.809, "600 K": 0.825}}, "dielectric_response": {"method": "Perturbation theory in r²SCAN+rVV10 by our DFT code, on a shifted 2×2×2 mesh, with the ions' part from the harmonic modes at Γ. One soft mode can dominate that part in a cell.", "known_error": "These weren't themselves checked against measurements. In 356 oxide cells both constants were a median 2% above those of a method in VASP, whose static constant erred by about 25% against measured oxides. That one was 1.6 to 1.8 times too high for five of nine films with much La or Zr, and only 0.4 to 0.6 of the four highest measured constants, those of Nb₂O₅, SrTa₂O₆, LaLuO₃ and a bismuth borate.", "electronic_dielectric_constant": 4.05, "static_dielectric_constant": 15.0, "mean_born_charges_e": {"Ge": 3.47, "Hf": 4.65, "In": 3.32, "O": -2.11}}, "run_times": ["r²SCAN+rVV10 relaxation, perturbation theory with a field and Allen–Feldman sums in our DFT code (99 atoms): 630 s on 16 vCPUs (AMD EPYC)."]}